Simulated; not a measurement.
{"formula": "Dy4Po3S4", "space_group": "C2/m", "property": "relaxed structure and formation energy", "method": {"name": "r²SCAN+rVV10", "program": "our DFT code", "known_error": "On compounds with a large volume per atom in our tests, it missed measured formation enthalpies by 0.06 eV per atom and volumes by 1.7% on average."}, "notes": ["DFT took every step of the relaxation. No distortion of lower symmetry was looked for, except any that an order of spins or orbitals brings, so the crystal may be unstable against one.", "The values with spin–orbit coupling rest on a further run, with no atom moved. All the others leave it out. In our tests on six compounds, our DFT code and VASP differed by 0.01 eV per atom on average in the coupling's effect on the formation energy.", "The hull is built from a list of measured and predicted phases of these elements, in the same method. Most of those were relaxed by a learned potential and then loosely by DFT, which in a few left the potential's cell as it was.", "The density takes Po's mass number as 209.", "A label such as Po1 counts that element's sites, in the structure's order.", "Our list of phases has no other structure of this formula, so none was compared.", "Nearly all the compounds of Po from which the hull is built are copies of like elements' compounds, so a missing competing phase is likelier than usual.", "Dy is calculated as trivalent, with its 4f electrons held in the core, so their moment and levels are left out. Its PAW file is pslibrary's, regenerated with an added f projector that was set by agreement with VASP.", "Holding 4f in the core leaves false steps in formation energy from one lanthanide to the next. The energy above the hull mostly cancels these steps. A frozen 4f shell overstates the lanthanides' contraction. In our r²SCAN tests against measured cells, insulators' volumes were typically 2% too large with Pr or Nd and 1 to 2% too small with Dy to Tm, against 0.5% too large with Y, La or Lu.", "Polonium has no stable isotope, so this crystal is radioactive.", "Without spin–orbit coupling, the gap in r²SCAN+rVV10 of a compound of Pb, Bi or Po can be far wider than the real one, as it is in PbTe and Bi₂Te₃.", "With spin–orbit coupling a gap in r²SCAN+rVV10 is usually too narrow, so it needn't be nearer the real one than the gap without.", "Its values with spin–orbit coupling are our DFT code's without it, plus the changes that VASP finds in r²SCAN, since our DFT code can't add it with our PAW files that hold 4f electrons in the core."], "values": {"formation_energy_eV_per_atom": -1.899, "energy_above_hull_meV_per_atom": 0, "band_gap_eV": 1.23, "gap_is_direct": false, "least_direct_gap_eV": 1.24, "density_g_per_cm3": 7.58, "volume_Å3_per_atom": 27.99, "magnetic_order_without_4f_moments": "none", "formation_energy_with_spin_orbit_eV_per_atom": -1.843, "band_gap_with_spin_orbit_eV": 0.99, "least_direct_gap_with_spin_orbit_eV": 0.99, "dimensions_of_bonding": 3, "is_polar": false, "nearest_neighbours_Å": {"Dy–S": 2.67, "Po–Po": 3.01, "Dy–Po": 3.16}, "neighbours": {"Dy": "4 S at 2.67 to 2.74 Å and 3 Po (1 at 3.16, 1 at 3.37 and 1 at 3.41 Å) [DyS₄, all to one side, with angles of 79, 81, 102 and 147°]", "Po1": "4 Dy at 3.16 Å [square]", "Po2": "1 Po at 3.01 Å and 4 Dy (2 at 3.37 and 2 at 3.41 Å)", "S1": "4 Dy (2 at 2.71 and 2 at 2.73 Å)", "S2": "4 Dy (2 at 2.67 and 2 at 2.74 Å)"}, "lowest_mixture_of_other_formulas": [{"formula": "Dy10Po7S10", "space_group": "P-1", "share_of_atoms": 0.982, "formation_energy_eV_per_atom": -1.927, "structure_is_by_analogy": true}, {"formula": "Po", "space_group": "P3_221", "share_of_atoms": 0.018, "formation_energy_eV_per_atom": -0.024, "lies_below_the_elements_reference": true, "structure_is_by_analogy": true}], "energy_above_that_mixture_meV_per_atom": -6}, "structure": {"cell": {"a": 6.717, "b": 14.007, "c": 6.698, "beta": 102.29}, "sites": [["Dy", "8j", 0.2363, 0.3376, 0.7427], ["Po", "2a", 0, 0, 0], ["Po", "4i", 0.3578, 0, 0.6454], ["S", "4g", 0, 0.2791, 0], ["S", "4h", 0, 0.2127, 0.5]], "relaxed_in": "r²SCAN+rVV10", "before_relaxation": {"source": "a guess, made by putting other elements into another crystal's structure, with its cell estimated from like compounds, by learned potentials and a fit to DFT's volumes", "space_group": "C2/m", "cell": {"a": 6.807, "b": 14.033, "c": 6.796, "beta": 103.15}, "sites": [["Dy", "8j", 0.2397, 0.3387, 0.7445], ["Po", "2a", 0, 0, 0], ["Po", "4i", 0.3678, 0, 0.6334], ["S", "4g", 0, 0.282, 0], ["S", "4h", 0, 0.2122, 0.5]]}}, "notes_on_the_results": {"notes": ["Through its 4 S, Dy shares edges with 4 Dy, and corners with 4 Dy (Dy–S–Dy 98 to 150°). That count leaves out Po.", "The formation energy is relative to hcp Dy (taken without spin, though weak 5d moments would lower that metal by about 20 meV per atom in r²SCAN with 4f frozen), simple cubic Po and orthorhombic S₈.", "The relaxed crystal is itself among the listed phases, one built by analogy with a form of Dy₄Te₃S₄.", "No moments survive from a start with parallel spins.", "The band gap is indirect, from a point near k = (0, 0.33, 0.5) to the zone-boundary point k = (0, 0, 0.5). At their nearest, the two edges' k-points lie 0.15 Å⁻¹ apart. The least direct gap lies at the zone-boundary point k = (0, 0, 0.5). Here k is in the reciprocal axes of the conventional cell.", "In VASP's r²SCAN, the gap with spin–orbit coupling is 1.01 eV, against 1.24 eV without it. Its band edges weren't searched for again with spin–orbit coupling, so its gap with that may be too wide."]}, "run_times": {"relaxation_and_ground_state": ["Our DFT code, r²SCAN+rVV10 single point (11 atoms, 36 k-points, spin-polarised): 31 s on 4 vCPUs (AMD EPYC).", "Our DFT code, r²SCAN+rVV10 single point (11 atoms, 135 k-points): 11 s on 16 vCPUs (Intel Xeon).", "Our DFT code, r²SCAN+rVV10 relaxation (11 atoms, 36 k-points, 9 steps): 68 s on 16 vCPUs (Intel Xeon).", "Our DFT code, r²SCAN+rVV10 single point with band energies (11 atoms, 36 k-points, bands at 80 k-points): 14 s on 16 vCPUs (Intel Xeon).", "Our DFT code, r²SCAN+rVV10 single point with band energies, 3 runs (11 atoms, 36 k-points): from 13 s (bands at 9 k-points) to 16 s (bands at 28 k-points) on 4 vCPUs (AMD EPYC), summing to 42 s."]}}